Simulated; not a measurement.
{"formula": "C3H7ClFN", "space_group": "P2_1/c", "property": "Bader charges", "method": {"name": "r²SCAN+rVV10, with Bader's analysis of the density", "program": "our DFT code", "known_error": "In our tests on over 100 crystals, our DFT code's and VASP's mean charges of an element differed by 0.01 e in the median, and by about 0.3 e at most, in perchlorates, where our DFT code's match a calculation with all the electrons."}, "notes": ["Sites are numbered by element in the order of the structure's list, and are given only where an element's atoms differ by 0.05 e or more.", "A Bader charge is not an oxidation state: in a salt it's usually smaller, and in an alloy it also counts how the atoms share the space.", "Our own script averages the atoms' charges, and gives any maximum of the density on a bond between two like atoms of a non-metal or metalloid to those atoms.", "The remaining notes are on the crystal's structure and ground state.", "In a crystal of molecules, the gap in r²SCAN+rVV10 was typically 35 to 45% narrower than by G₀W₀ in our tests."], "structure": {"cell": {"a": 6.721, "b": 7.573, "c": 10.569, "beta": 121.37}, "sites": [["C", "4e", 0.0067, 0.1457, 0.1539], ["C", "4e", 0.0965, 0.701, 0.9552], ["C", "4e", 0.2389, 0.5685, 0.4164], ["H", "4e", 0.0646, 0.7064, 0.0459], ["H", "4e", 0.0638, 0.5694, 0.9079], ["H", "4e", 0.1447, 0.0665, 0.1576], ["H", "4e", 0.2726, 0.4551, 0.4885], ["H", "4e", 0.3004, 0.5453, 0.3404], ["H", "4e", 0.4265, 0.6898, 0.9679], ["H", "4e", 0.4402, 0.7151, 0.6206], ["N", "4e", 0.3398, 0.7347, 0.5066], ["Cl", "4e", 0.456, 0.3898, 0.1723], ["F", "4e", 0.09, 0.2019, 0.2993]], "relaxed_in": "r²SCAN+rVV10", "starting_structure": "a measured one from the Crystallography Open Database"}, "values": {"mean_charges_e": {"C": 0.34, "H": 0.22, "N": -1.1, "Cl": -0.76, "F": -0.68}, "charges_of_unlike_sites_e": {"C1": 0.53, "C2": 0.26, "C3": 0.22, "H1": 0.1, "H2": 0.11, "H3": 0.1, "H4": 0.09, "H5": 0.12, "H6": 0.5, "H7": 0.5}, "mean_basin_volumes_Å3": {"C": 7.8, "H": 4.7, "N": 11.0, "Cl": 32.6, "F": 14.8}}, "ground_state": {"method": "r²SCAN+rVV10", "program": "our DFT code", "energy_above_hull_meV_per_atom": 226, "magnetic_order": "none"}, "notes_on_the_results": {"notes": ["The remaining notes are on the crystal's structure and ground state.", "Its volume ends 7% smaller and its cell's b ends 9% shorter than in the measured structure from which it began. The calculation leaves out thermal and zero-point expansion."]}, "run_times": {"this_property": ["Our DFT code, r²SCAN+rVV10 single point with Bader charges (52 atoms, 90 k-points): 21 s on 16 vCPUs (AMD EPYC)."]}}